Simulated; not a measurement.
{"material": "amorphous C₅₉H₄₁ at 1.643 g/cm³", "nominal_atomic_percent": {"C": 59.0, "H": 41.0}, "how_its_cells_were_made": "Learned potentials (NEPs) cooled 6 melts of about 141 atoms (starting temperature 3800 to 4000 K) at 8.8 to 530 K/ps, at the stated density. Of several coolings of each, the amorphous one of lowest energy was annealed by the learned potential PET-MAD. The amorphous ones were 5 from NEP89. VASP, in r²SCAN+rVV10 without spin, then relaxed each glass's atoms at 0 K. Springs hindered gas molecules from forming while it was hot. The density is an input. So fast a quench leaves far more dangling bonds than a real film has, and the composition may really crystallise or unmix.", "remarks": ["Some of these results are doubtful; see the notes after them."], "cell": "Number 1 of 5. One cell's values scatter about the glass's.", "atoms_in_the_cell": {"C": 83, "H": 58}, "structure": {"method": "A learned potential's quench, last relaxed in r²SCAN+rVV10 by our DFT code.", "cubic_cell_side_angstrom": 10.217, "positions_angstrom": {"C": [[4.71, 10.05, 3.07], [8.95, 6.42, 1.9], [3.45, 5.21, 4.39], [8.68, 7.34, 0.68], [9.76, 2.84, 3.82], [2.42, 9.14, 8.02], [9.21, 4.82, 6.23], [8.41, 5.17, 1.89], [4.3, 5.72, 10.07], [4.91, 7.51, 1.55], [5.54, 4.69, 2.89], [9.66, 7.98, 5.26], [3.31, 8.23, 8.59], [2.51, 7.45, 4.44], [5.47, 3.9, 1.54], [0.31, 4.69, 8.25], [7.81, 4.53, 0.77], [1.58, 8.42, 1.76], [2.03, 2.29, 3.59], [5.46, 4.05, 5.41], [2.38, 9.57, 2.34], [4.44, 2.75, 3.48], [4.66, 0.94, 5.94], [9.48, 7.03, 3.08], [3.3, 2.14, 4.23], [2.06, 1.99, 2.1], [9.16, 1.33, 7.78], [0.73, 8.28, 9.66], [4.11, 6.93, 0.41], [9.4, 0.15, 6.93], [7.34, 8.06, 1.09], [7.17, 9.56, 1.25], [3.09, 7.76, 9.96], [7.94, 6.0, 4.7], [0.36, 0.22, 1.69], [5.01, 4.53, 0.21], [8.08, 5.03, 9.74], [0.12, 8.96, 1.73], [6.49, 2.78, 9.81], [1.29, 5.47, 5.44], [0.62, 4.1, 9.41], [4.38, 2.88, 2.03], [7.11, 10.13, 2.71], [2.34, 6.15, 4.73], [6.88, 6.27, 5.77], [2.93, 9.8, 6.78], [1.74, 4.62, 10.19], [4.35, 7.03, 2.87], [4.67, 8.14, 8.11], [7.9, 1.7, 8.06], [0.8, 2.57, 4.29], [3.45, 1.48, 5.46], [0.05, 9.27, 7.41], [8.19, 4.11, 8.59], [1.01, 9.37, 8.55], [6.89, 3.34, 0.99], [8.46, 6.48, 9.61], [1.64, 0.55, 1.98], [6.32, 7.22, 1.26], [5.37, 3.7, 9.43], [6.7, 4.74, 5.96], [3.57, 7.9, 3.56], [5.24, 9.11, 7.32], [4.24, 5.57, 3.11], [3.49, 9.3, 3.09], [4.41, 10.08, 6.77], [9.92, 8.92, 4.31], [9.34, 6.64, 4.59], [1.29, 5.18, 1.3], [8.09, 4.55, 5.29], [9.28, 4.49, 7.57], [4.22, 4.93, 5.68], [7.57, 2.9, 8.76], [10.17, 5.6, 5.4], [10.05, 7.99, 6.71], [9.73, 8.47, 0.39], [8.46, 3.15, 4.59], [3.34, 2.35, 1.37], [9.79, 8.36, 3.0], [5.35, 3.65, 3.97], [1.92, 8.14, 0.33], [2.31, 0.85, 6.22], [5.92, 9.6, 3.43]], "H": [[7.45, 6.09, 3.74], [6.21, 9.83, 0.79], [1.01, 5.41, 7.84], [9.15, 9.27, 10.16], [0.95, 0.15, 9.0], [3.31, 2.29, 0.29], [0.59, 5.97, 1.11], [9.99, 1.95, 8.08], [8.04, 9.93, 3.23], [6.32, 9.13, 7.17], [2.15, 5.44, 9.62], [6.04, 8.7, 4.03], [1.77, 8.18, 4.7], [5.32, 7.42, 8.59], [0.66, 7.34, 9.1], [7.66, 6.96, 9.04], [4.75, 8.58, 1.48], [3.87, 5.62, 9.07], [3.56, 4.42, 6.38], [5.35, 3.14, 6.0], [2.85, 9.03, 5.98], [9.34, 6.55, 8.98], [2.12, 5.61, 1.85], [0.06, 9.93, 4.46], [6.71, 4.48, 7.02], [4.7, 0.69, 2.41], [2.94, 4.28, 4.15], [5.06, 3.82, 8.4], [9.26, 7.44, 7.26], [6.02, 6.85, 5.42], [6.51, 6.18, 1.07], [1.47, 0.63, 5.57], [7.91, 10.13, 0.7], [9.61, 2.8, 2.74], [7.26, 6.74, 6.68], [8.39, 2.47, 5.44], [1.28, 2.56, 1.59], [5.64, 1.19, 5.55], [1.63, 4.61, 6.0], [10.19, 3.33, 9.84], [2.54, 3.9, 0.11], [8.45, 4.59, 2.8], [4.51, 5.87, 6.17], [7.32, 2.61, 1.67], [1.65, 7.52, 2.36], [6.43, 5.28, 2.96], [0.71, 7.35, 6.82], [6.17, 1.73, 9.89], [9.79, 0.93, 1.46], [7.01, 1.0, 2.61], [1.95, 1.52, 7.02], [8.44, 9.92, 6.62], [7.09, 1.02, 7.82], [0.79, 4.46, 1.94], [9.78, 0.54, 5.98], [3.6, 5.21, 2.31], [0.92, 2.67, 5.37], [7.63, 2.89, 3.93]]}}, "density": {"method": "It's an input.", "g_per_cm3": 1.64}, "pressure": {"method": "The static pressure at that density, in r²SCAN+rVV10 by our DFT code.", "known_error": "It was within 1.5 GPa of VASP's in 19 films. It depends on the quench, and isn't a prediction of a deposited film's stress.", "gpa": 2.1}, "thermal_conductivity": {"method": "Calculated by the harmonic theory of Allen and Feldman, in r²SCAN+rVV10 without spin, by our plane-wave PAW DFT code. That relaxed the cell's atoms again at its volume, to 0.003 eV/Å, and found its force constants by perturbation theory, at 500 eV and the k-point (¼, ¼, ¼). They were interpolated to 4×4×4 wavevectors. The long-ranged forces of the Born charges are left out in this cell, where the filled and empty levels at that k-point, which may be a defect's, lie within 0.5 eV, and the levels there are smeared by 0.05 eV. A mode's diffusivity sums its couplings to the others by the heat flux, and we gave that sum's delta function a Gaussian's standard deviation of 2.5 meV, which is four spacings of the lower half of the modes. The modes have Bose–Einstein statistics, and the structure is frozen at every temperature. Anharmonicity, the long free paths of sound waves, any electrons' heat and a film's interfaces are left out.", "known_error": "It failed its check, and can read far too low. For 17 films of silicon nitride, silicon and carbon at room temperature, it gave a median 0.7 of the measured value, and 0.4 to 1.0 for eight in ten. It told them apart no better than one constant does. Hydrogenated silicon came out at a third of the measured value, and a bulk diamond-like carbon at under a tenth. Three carbon films read 0.8 to 1.5 at room temperature, and 0.4 to 0.9 at 100 K.", "at_300_k_w_per_m_k": 0.819, "along_x_y_and_z_at_300_k_w_per_m_k": [0.894, 0.79, 0.773], "by_temperature_w_per_m_k": {"100 K": 0.302, "150 K": 0.467, "200 K": 0.608, "250 K": 0.724, "300 K": 0.819, "400 K": 0.958, "500 K": 1.05, "600 K": 1.11}}, "notes_on_the_results": {"remarks": ["1 of the 6 melts ended with crystallites or stacked layers, and is left out.", "The cells together hold free molecules, which a real film might lose: 1 C2H6, 1 CH4."]}, "run_times": ["r²SCAN+rVV10 relaxation, perturbation theory and Allen–Feldman sums in our DFT code (141 atoms): 601 s on 16 vCPUs (AMD EPYC)."]}